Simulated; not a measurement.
{"title": "On fluorinated β-Ga₂O₃(010), with 11.6 F per nm², one Ga atom takes 3 tfac in exchange for the surface's halide", "sort": "ligand exchange", "process": "A model of a step in thermal atomic layer etching. Materials and reagents are varied systematically, so this pair needn't be a known or workable etch.", "surface": "fluorinated β-Ga₂O₃(010), with 11.6 F per nm². The reacting atom is one of the top Ga atoms, chosen for its bonds to F. It starts with 3 F and 2 O as neighbours, of which no F is terminal.", "notation": "Each energy is that of its equation's right side less the left, so it's negative where energy is released. What isn't in square brackets is a gas. tfac is trifluoroacetylacetonate.", "series": [{"series": "On fluorides and fluorinated surfaces, a metal atom takes 3 tfac in exchange for the surface's halide", "what_changes": "the surface", "here": "fluorinated β-Ga₂O₃(010), with 11.6 F per nm²"}, {"series": "On fluorinated β-Ga₂O₃(010), with 11.6 F per nm², one Ga atom takes 3 of an anionic ligand in exchange for the surface's halide", "what_changes": "the ligand", "here": "tfac"}, {"series": "On fluorinated β-Ga₂O₃(010), with 11.6 F per nm², one Ga atom takes one tfac after another", "what_changes": "their number", "here": 3}, {"series": "On fluorides and fluorinated surfaces, a metal atom takes as many tfac as its valence", "what_changes": "the surface", "here": "fluorinated β-Ga₂O₃(010), with 11.6 F per nm²"}], "method": {"slab": "The slab was cut from the bulk crystal, with 6 planes, of which the lowest 2 are held. Some of the top layer's O were each exchanged for two F, at places that were sought with the learned potential PET-MAD and ranked in r²SCAN+rVV10. Its back has the same ending, which is held too. For this record DFT relaxed all but the 48 held atoms of the slab's 136 (Ga₄₈O₅₆F₃₂), in a periodic cell of 11.59 by 12.21 Å at 104° (1.37 nm²) that is 30 Å high.", "dft": "Plane-wave PAW DFT in our DFT code, with a cutoff of 570 eV (around which the plane waves fade out), the Γ point alone, Gaussian smearing of 0.02 eV and a dipole correction. Each gas is one molecule in a box, at the same cutoff. Structures were converged on r²SCAN+rVV10's own forces, to 0.03 eV/Å unless a doubt says otherwise, by our optimiser, in which a learned potential only chooses the next point. Each energy is then a single point with a search for lower electronic states, magnetic ones included. The values in HSE06-D3(BJ), rev-vdW-DF2, RPBE and ωB97M-V are such single points on r²SCAN+rVV10's structures, and not those methods' own minima or saddles. RPBE has no dispersion term, so can put a state that dispersion binds, as it does a large adsorbed molecule, far too high.", "search": "Each changed surface was searched with the potential PET-MAD-S 1.6, learned from r²SCAN without spin, with D3(BJ) added, in 576 to 864 relaxations from random starts, short hot dynamics, ligands placed anew and hops of anions. Only forms in which every ligand is whole and bonded to the reacting atom, and no other metal atom has moved by over 1.6 Å, were counted. Those counts include a deeper search, from new starts and with more moves of anions, for the surface with 2 tfac on its Ga atom and 2 F fewer, the surface with 3 tfac on its Ga atom and 3 F fewer and the surface without its Ga atom and 3 F. For the surface with 3 tfac on its Ga atom and 3 F fewer, DFT also relaxed a form that was found from another start. The vacancy was also searched without the limit on moves. More starts were then made from these states' forms and their relatives' (with other ligands, or more or fewer, on this slab or a like one), and most were first relaxed and ranked with a second learned potential. Such a start led DFT to the given form of [the surface with 2 tfac on its Ga atom and 2 F fewer] and [the surface with 3 tfac on its Ga atom and 3 F fewer]. This record's counts and times leave out that ranking, and the starts that weren't kept. Molecules' shapes and spins were searched with the learned potential OrbMol-v2. DFT relaxed the lowest one or few of each, and its own lowest is given. A lower form may exist."}, "known_errors": ["This sort missed our check against the temperatures at which chlorosilanes and TiCl₄ begin to etch fluoride powders, which tests only an order. Over 17 cases, the energy of an atom's whole removal from one flat face in r²SCAN+rVV10 put 28 of 38 like pairs (74%) in the measured order, where the mark was 75% and chance gives 50%. Those cases rest on seven slabs, and no other ligand or sort of surface was tested.", "A search with twice the effort and another seed led DFT to a form of one of the changed surfaces over 0.1 eV lower in 11 of 46 repeated cases (by up to 1.33 eV). Those repeats were made without any deeper search. On halides, slabs with 1.5 to 2.1 times the atoms changed 12 cases' energies by 0.076 eV on average (2.1% of their mean size), and by at most 0.22. VASP, on the same structures and where it found the same total moments, changed 26 cases' energies by 0.035 eV on average (1.3% of their mean size), and by at most 0.18. A finer k-mesh changed 24 cases' energies by 0.007 eV on average (0.2% of their mean size), and by at most 0.08.", "With two or more ligands on the atom, one search alone can miss a far lower form. ", "Molecules and crystals passed our check of the changes between like cases, against measured or tabulated enthalpies, which include the vibrations that these energies lack. r²SCAN+rVV10's mean errors, with their shares of the enthalpies' mean size, were 0.17 eV (5%) for 19 sublimations of halides, 0.10 eV (9%) for 13 gaseous dimers and adducts, 0.31 eV (33%) for 9 gas reactions that each exchange two to four F for Cl (half of it from InF₃ alone) and 0.33 eV (35%) for 4 reactions that form gaseous acetylacetonates. In the first two groups its values mostly lie above the enthalpies. On r²SCAN+rVV10's structures the four shares were 4, 8, 50 and 52% in HSE06-D3(BJ); 11, 10, 39 and 46% in rev-vdW-DF2; 43, 42, 41 and 53% in RPBE; 4, 5, 35 and 24% in ωB97M-V.", "Energies are electronic ones, extrapolated to no smearing, with no zero-point, thermal or entropy terms and no spin–orbit coupling. They hold for this slab and coverage, and the slab's size wasn't varied for this case.", "These are differences between minima. No barrier was calculated, nor any decomposition of the ligands, and each gas is the one written molecule, though some would condense or form larger ones."], "doubts": ["Some of these results are doubtful; see the notes after them."], "values": [{"quantity": "energy to take up the last ligand from its acid", "definition": "[the surface with 2 tfac on its Ga atom and 2 F fewer] + Htfac → [the surface with 3 tfac on its Ga atom and 3 F fewer] + HF", "eV": {"r²SCAN+rVV10": 0.58, "HSE06-D3(BJ)": 0.69, "ωB97M-V": 0.33}}, {"quantity": "energy for the atom to leave with its ligands", "definition": "[the surface with 3 tfac on its Ga atom and 3 F fewer] → [the surface without its Ga atom and 3 F] + Ga(tfac)₃", "eV": {"r²SCAN+rVV10": 4.02, "HSE06-D3(BJ)": 3.3, "rev-vdW-DF2": 2.69, "ωB97M-V": 4.25}}, {"quantity": "energy for the atom to leave as its plain halide", "definition": "[the starting surface] → [the surface without its Ga atom and 3 F] + GaF₃", "eV": {"r²SCAN+rVV10": 4.97, "HSE06-D3(BJ)": 4.35, "rev-vdW-DF2": 3.98, "RPBE": 2.21, "ωB97M-V": 4.9}, "agreement": "The 4 methods with dispersion agree on the sign, and span 0.99 eV, or 20% of r²SCAN+rVV10's value. RPBE, without dispersion, has the same sign as r²SCAN+rVV10."}, {"quantity": "energy of the whole removal from this site", "definition": "[the starting surface] + 3 Htfac → [the surface without its Ga atom and 3 F] + Ga(tfac)₃ + 3 HF", "eV": {"r²SCAN+rVV10": 3.55, "HSE06-D3(BJ)": 3.08, "rev-vdW-DF2": 2.97, "RPBE": 2.03, "ωB97M-V": 3.38}, "agreement": "The 4 methods with dispersion agree on the sign, and span 0.58 eV, or 16% of r²SCAN+rVV10's value. RPBE, without dispersion, has the same sign as r²SCAN+rVV10."}, {"quantity": "energy of the vacancy's healing", "definition": "[the surface without its Ga atom and 3 F] → [the surface without its Ga atom and 3 F, with its other metal atoms free to change sites]", "eV": {"r²SCAN+rVV10": -1.22, "HSE06-D3(BJ)": -1.05, "rev-vdW-DF2": -0.94, "RPBE": -0.64, "ωB97M-V": -1.12}, "agreement": "The 4 methods with dispersion agree on the sign, and span 0.28 eV, or 23% of r²SCAN+rVV10's value. RPBE, without dispersion, has the same sign as r²SCAN+rVV10."}], "notes": ["In the search for the surface with 2 tfac on its Ga atom and 2 F fewer, the learned potential met a form 1.10 eV below the given one, in which a ligand was no longer bonded to the reacting atom, and which DFT didn't calculate. That form was passed over, so the state may be metastable.", "In the search for the surface with 3 tfac on its Ga atom and 3 F fewer, the learned potential met a form 1.59 eV below the given one, in which a ligand was no longer bonded to the reacting atom, and which DFT didn't calculate (DFT met a form 0.87 eV lower in which a ligand was no longer bonded to the reacting atom). That form was passed over, so the state may be metastable.", "With 3 tfac, a ligand is mainly bonded to a neighbouring Ga atom.", "The energies of leaving and removal are to the vacancy at the atom's own site. Adding the energy of healing gives them once its neighbours have moved."], "states": {"about": "All of these are r²SCAN+rVV10's, unless a key names another method. An atom's number is its place in the cell, and a bonded neighbour is any atom within about 1.3 times the sum of the covalent radii. A slab's gap and edges are those of the whole thin slab at its k-points, surface states and underside included, so they aren't the material's own. Where a molecule has no bound empty level, its LUMO is a state of its box. The dipole is the whole cell's, and is positive where its positive end is on top. Numbers differ from state to state. Positions are those of the reacting atom, its ligands and their bonded neighbours, or of the atoms around a vacancy, with the vacuum along +z.", "each": [{"state": "the starting surface", "formula": "Ga₄₈O₅₆F₃₂", "bonded_neighbours_Å": {"Ga125": "O102 1.85, O116 1.87, F109 1.93, F131 1.94, F129 1.98"}, "bonds_that_tie_it_to_the_surface_Å": {"Ga125": [1.85, 1.87, 1.93, 1.94, 1.98]}, "bader_charges_e": {"Ga125": 2.11}, "gap_eV": {"r²SCAN+rVV10": 3.34, "HSE06-D3(BJ)": 4.58}, "band_edges_from_the_vacuum_eV": {"r²SCAN+rVV10": {"highest_filled": -8.92, "lowest_empty": -5.59}, "HSE06-D3(BJ)": {"highest_filled": -9.83, "lowest_empty": -5.24}}, "dipole_e_Å": 0.0, "positions_Å": "O102 4.33 -0.01 13.62; F109 5.69 2.14 14.81; O116 2.88 2.11 14.84; Ga125 4.26 0.91 15.23; F129 5.79 0.00 16.08; F131 2.89 0.00 16.27"}, {"state": "the surface with 2 tfac on its Ga atom and 2 F fewer", "formula": "Ga₄₈C₁₀H₈O₆₀F₃₆", "other_starts_relaxed_by_dft_lie_higher_by_eV": [0.36, 0.36, 0.44, 0.81, 0.89, 0.93, 0.93], "bonded_neighbours_Å": {"Ga125": "O116 1.90, O102 1.92, O158 2.00, O144 2.00, F109 1.96, F129 2.10"}, "bonds_that_tie_it_to_the_surface_Å": {"Ga125": [1.92, 1.96, 2.1]}, "ligands'_bonds_to_metal_atoms_Å": ["tfac: O135–Ga127 1.90, O144–Ga125 2.00, O144–Ga127 2.31", "tfac: O149–Ga118 1.87, O158–Ga125 2.00"], "rise_from_its_starting_place_Å": 0.14, "bader_charges_e": {"Ga125": 2.1, "O135": -1.2, "O144": -1.24, "O149": -1.19, "O158": -1.25, "sum over the ligands": -1.24}, "gap_eV": {"r²SCAN+rVV10": 2.75, "HSE06-D3(BJ)": 3.63}, "dipole_e_Å": 0.91}, {"state": "the surface with 3 tfac on its Ga atom and 3 F fewer", "formula": "Ga₄₈C₁₅H₁₂O₆₂F₃₈", "other_starts_relaxed_by_dft_lie_higher_by_eV": [0.21, 0.61, 0.91, 0.99, 0.99], "bonded_neighbours_Å": {"Ga124": "O115 1.83, O157 1.91, O102 1.92, O162 1.99, F128 1.94"}, "bonds_that_tie_it_to_the_surface_Å": {"Ga124": [1.83, 1.92, 1.94]}, "ligands'_bonds_to_metal_atoms_Å": ["tfac: C154–Ga125 2.01, O157–Ga124 1.91", "tfac: O162–Ga124 1.99, O171–Ga117 1.87"], "rise_from_its_starting_place_Å": 0.13, "bader_charges_e": {"Ga124": 2.11, "O134": -1.2, "O143": -1.25, "O148": -1.15, "O157": -1.26, "O162": -1.25, "O171": -1.22, "sum over the ligands": -1.75}, "gap_eV": {"r²SCAN+rVV10": 2.8, "HSE06-D3(BJ)": 3.72}, "band_edges_from_the_vacuum_eV": {"r²SCAN+rVV10": {"highest_filled": -6.96, "lowest_empty": -4.16}, "HSE06-D3(BJ)": {"highest_filled": -7.52, "lowest_empty": -3.8}}, "dipole_e_Å": 0.99}, {"state": "Htfac", "formula": "C₅H₅O₂F₃", "bonded_neighbours_Å": {"H1": "O11 1.02"}, "bader_charges_e": {"H1": 0.65, "O11": -1.19}}, {"state": "HF", "formula": "HF", "bonded_neighbours_Å": {"H1": "F2 0.92"}, "bader_charges_e": {"H1": 0.72, "F2": -0.72}}, {"state": "the surface without its Ga atom and 3 F", "formula": "Ga₄₇O₅₆F₂₉", "other_starts_relaxed_by_dft_lie_higher_by_eV": [0.31], "bonded_neighbours_Å": {"Ga125": "F129 1.74, O103 1.90, O102 1.94, O115 1.96, O113 2.07", "O115": "Ga117 1.78, Ga99 1.89, Ga125 1.96", "O102": "Ga81 1.84, Ga98 1.87, Ga125 1.94", "Ga117": "F131 1.72, F110 1.94, O115 1.78, O90 1.88", "F129": "Ga125 1.74", "F127": "Ga124 1.72", "Ga97": "O112 1.91, O101 1.92, O85 1.93, O105 2.07, O73 2.13, F110 1.94", "Ga124": "F127 1.72, F109 1.87, O114 1.83, O101 1.87"}, "gap_eV": {"r²SCAN+rVV10": 3.19, "HSE06-D3(BJ)": 4.46}, "dipole_e_Å": -0.48, "positions_Å": "Ga97 4.27 13.74 13.60; O102 1.35 11.76 13.66; O115 -0.17 13.72 14.86; Ga117 1.11 14.94 15.05; Ga124 4.48 10.82 15.21; Ga125 -0.06 11.77 14.98; F127 4.19 11.77 16.62; F129 -0.16 11.69 16.72"}, {"state": "Ga(tfac)₃", "formula": "GaC₁₅H₁₂O₆F₉", "bonded_neighbours_Å": {"Ga1": "O11 1.95, O2 1.95, O39 1.95, O25 1.96, O16 1.97, O30 1.97"}, "bader_charges_e": {"Ga1": 2.09, "O2": -1.21, "O11": -1.23, "O16": -1.21, "O25": -1.23, "O30": -1.21, "O39": -1.23}, "homo_lumo_gap_eV": {"r²SCAN+rVV10": 3.52, "HSE06-D3(BJ)": 4.36}, "positions_Å": "Ga1 10.61 10.02 10.01; O2 9.97 11.47 8.87; C3 10.69 12.07 8.02; C4 9.88 13.07 7.18; F5 10.62 13.71 6.27; F6 8.89 12.44 6.54; F7 9.33 14.00 7.98; C8 12.04 11.93 7.78; C9 12.86 11.05 8.51; C10 14.33 10.98 8.21; O11 12.45 10.28 9.43; H12 12.49 12.54 7.01; H13 14.57 9.97 7.88; H14 14.63 11.70 7.46; H15 14.88 11.15 9.14; O16 8.77 9.71 10.63; C17 8.12 8.66 10.36; C18 6.88 8.49 11.25; F19 6.15 7.42 10.93; F20 7.26 8.37 12.53; F21 6.09 9.57 11.16; C22 8.40 7.71 9.39; C23 9.50 7.80 8.52; C24 9.68 6.78 7.45; O25 10.37 8.72 8.57; H26 7.72 6.88 9.29; H27 8.86 6.07 7.40; H28 10.62 6.24 7.64; H29 9.80 7.28 6.49; O30 11.20 8.54 11.17; C31 11.12 8.59 12.43; C32 11.25 7.21 13.08; F33 11.24 7.26 14.42; F34 12.40 6.63 12.70; F35 10.24 6.42 12.69; C36 10.92 9.70 13.23; C37 10.81 11.01 12.71; C38 10.67 12.17 13.65; O39 10.82 11.29 11.48; H40 10.88 9.56 14.30; H41 10.81 11.89 14.69; H42 9.66 12.58 13.52; H43 11.37 12.95 13.36"}, {"state": "GaF₃", "formula": "GaF₃", "bonded_neighbours_Å": {"Ga1": "F4 1.72, F2 1.72, F3 1.72"}, "bader_charges_e": {"Ga1": 2.07, "F4": -0.69}}, {"state": "the surface without its Ga atom and 3 F, with its other metal atoms free to change sites", "formula": "Ga₄₇O₅₆F₂₉", "other_starts_relaxed_by_dft_lie_higher_by_eV": [0.27, 0.5], "bonded_neighbours_Å": {"Ga124": "O112 1.88, O114 1.89, O102 1.91, O103 1.95, F127 1.94", "O114": "Ga116 1.81, Ga124 1.89, Ga99 1.94", "O102": "Ga81 1.82, Ga98 1.89, Ga124 1.91", "Ga116": "F130 1.72, F126 1.92, O114 1.81, O90 1.85", "F127": "Ga125 1.87, Ga124 1.94", "Ga97": "O85 1.89, O111 1.89, O101 1.93, O105 2.02, O73 2.20, F126 1.94", "Ga98": "O86 1.87, O112 1.88, O102 1.89, O107 1.96, O74 1.98", "Ga125": "F128 1.86, F127 1.87, F110 1.90, F109 1.90, O103 2.02, O104 2.03"}, "gap_eV": {"r²SCAN+rVV10": 3.37, "HSE06-D3(BJ)": 4.61}, "dipole_e_Å": -0.31}]}, "notes_on_the_results": {"doubts": ["In the surface with 3 tfac on its Ga atom and 3 F fewer the ligands come within 2.8 Å of their periodic images, so its energy is that of a crowded layer."]}, "run_times": ["r²SCAN+rVV10 relaxation in our DFT code, with the learned potential PET-MAD choosing the steps, 24 runs (132 to 175 atoms): 33 to 1,174 s each on 16 vCPUs (AMD EPYC, AMD EPYC 9755, Intel Xeon).", "r²SCAN+rVV10 single point in our DFT code, with a search for lower electronic states, 24 runs (132 to 175 atoms): 56 to 527 s each on 16 vCPUs (AMD EPYC, AMD EPYC 9755, Intel Xeon, Intel Xeon Platinum 8488C).", "search for low forms with the learned potential PET-MAD and D3(BJ), 7 runs (132 to 175 atoms): 1,357 to 9,398 s each on 16 vCPUs (AMD EPYC, Intel Xeon).", "search for low forms with the learned potential PET-MAD and D3(BJ), 3 runs (132 to 136 atoms): 1,759 to 1,982 s each on 32 vCPUs (AMD EPYC, Intel Xeon).", "rev-vdW-DF2 single point in our DFT code, with a search for lower electronic states, 5 runs (132 to 175 atoms): 44 to 203 s each on 16 vCPUs (AMD EPYC, AMD EPYC 9755).", "RPBE single point in our DFT code, with a search for lower electronic states, 5 runs (132 to 175 atoms): 32 to 114 s each on 16 vCPUs (AMD EPYC, AMD EPYC 9755).", "HSE06-D3(BJ) single point in our DFT code, with a search for lower electronic states, 3 runs (132 to 136 atoms): 14 to 20 s each on one H200.", "ωB97M-V single point in our DFT code, with a search for lower electronic states, 3 runs (132 to 136 atoms): 28 to 46 s each on one H200.", "HSE06-D3(BJ) single point in our DFT code, with a search for lower electronic states, 2 runs (162 to 175 atoms): 19 to 32 s each on one H100.", "ωB97M-V single point in our DFT code, with a search for lower electronic states, 2 runs (162 to 175 atoms): 44 to 62 s each on one H100.", "search for a molecule's low forms with the learned potential OrbMol-v2, 4 runs (2 to 43 atoms): 16 to 526 s each on 8 vCPUs (AMD EPYC).", "r²SCAN+rVV10 relaxation of a molecule in our DFT code, with the learned potential OrbMol-v2 choosing the steps, 4 runs (2 to 43 atoms): 12 to 97 s each on 16 vCPUs (AMD EPYC, Intel Xeon).", "r²SCAN+rVV10 single point of a molecule in our DFT code, with a search for lower electronic states, 2 runs (15 to 43 atoms): 43 to 104 s each on 16 vCPUs (AMD EPYC, Intel Xeon).", "rev-vdW-DF2 single point of a molecule in our DFT code, with a search for lower electronic states, 2 runs (15 to 43 atoms): 20 to 96 s each on 16 vCPUs (AMD EPYC, Intel Xeon).", "RPBE single point of a molecule in our DFT code, with a search for lower electronic states, 2 runs (15 to 43 atoms): 10 to 89 s each on 16 vCPUs (AMD EPYC, Intel Xeon).", "HSE06-D3(BJ) single point of a molecule in our DFT code, with a search for lower electronic states (15 atoms): 19 s on one H200.", "ωB97M-V single point of a molecule in our DFT code, with a search for lower electronic states (15 atoms): 22 s on one H200.", "r²SCAN+rVV10 single point of a molecule in our DFT code, with a search for lower electronic states, 2 runs (2 to 4 atoms): 29 to 32 s each on 8 vCPUs (AMD EPYC).", "rev-vdW-DF2 single point of a molecule in our DFT code, with a search for lower electronic states, 2 runs (2 to 4 atoms): 18 to 20 s each on 8 vCPUs (AMD EPYC).", "RPBE single point of a molecule in our DFT code, with a search for lower electronic states, 2 runs (2 to 4 atoms): 9 to 10 s each on 8 vCPUs (AMD EPYC).", "HSE06-D3(BJ) single point of a molecule in our DFT code, with a search for lower electronic states, 2 runs (2 to 4 atoms): 19 to 23 s each on 8 vCPUs (AMD EPYC).", "ωB97M-V single point of a molecule in our DFT code, with a search for lower electronic states, 2 runs (2 to 4 atoms): 61 to 66 s each on 8 vCPUs (AMD EPYC).", "HSE06-D3(BJ) single point of a molecule in our DFT code, with a search for lower electronic states (43 atoms): 212 s on 16 vCPUs (Intel Xeon).", "a run of our DFT code that needed more memory (43 atoms): 81 s on 16 vCPUs (AMD EPYC).", "ωB97M-V single point of a molecule in our DFT code, with a search for lower electronic states (43 atoms): 459 s on 32 vCPUs (AMD EPYC)."]}